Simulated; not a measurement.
{"formula": "Ca2MgPt3", "space_group": "R-3m", "property": "relaxed structure and formation energy", "method": {"name": "r²SCAN", "program": "our DFT code", "known_error": "On alloys and other crystals with few anions or none in our tests, it missed measured formation enthalpies by 0.05 eV per atom and volumes by 1.5% on average. Its competing phases and elements may have used any of our builds. Put on one zero, their energies agreed within 0.13 meV per atom in nine of ten, but about one magnetic run in fifty ended in another state."}, "notes": ["A learned potential took the relaxation's first steps, and DFT finished it. No distortion of lower symmetry was looked for, except any that an order of spins or orbitals brings, so the crystal may be unstable against one.", "The values with spin–orbit coupling rest on a further run, with no atom moved. All the others leave it out. In our tests on six compounds, our DFT code and VASP differed by 0.01 eV per atom on average in the coupling's effect on the formation energy.", "The hull is built from a list of measured and predicted phases of these elements, in the same method. Most of those were relaxed by a learned potential and then loosely by DFT, which in a few left the potential's cell as it was.", "In our tests the cohesive energies of 22 transition metals missed by 0.4 eV per atom on average, and a compound carries its elements' errors in proportion.", "The states at the Fermi level are averaged over about 0.1 eV.", "The formation energy is relative to fcc Ca, hcp Mg and fcc Pt.", "Our list of phases has no other structure of this formula, so none was compared."], "structure": {"cell": {"a": 5.635, "c": 12.504}, "sites": [["Ca", "6c", 0, 0, 0.3756], ["Mg", "3a", 0, 0, 0], ["Pt", "9d", 0.5, 0, 0.5]], "relaxed_in": "r²SCAN", "before_relaxation": {"source": "a calculated one from the Alexandria database", "space_group": "R-3m", "cell": {"a": 5.666, "c": 12.652}, "sites": [["Ca", "6c", 0, 0, 0.3758], ["Mg", "3a", 0, 0, 0], ["Pt", "9d", 0.5, 0, 0.5]]}}, "values": {"formation_energy_eV_per_atom": -0.971, "energy_above_hull_meV_per_atom": 0, "cohesive_energy_eV_per_atom": 4.79, "band_gap_eV": 0.0, "states_at_fermi_level_per_eV_per_atom": 0.35, "unenhanced_sommerfeld_coefficient_mJ_per_K2_per_mol_of_atoms": 0.83, "density_g_per_cm3": 9.99, "volume_Å3_per_atom": 19.11, "magnetic_order": "none", "formation_energy_with_spin_orbit_eV_per_atom": -0.94, "band_gap_with_spin_orbit_eV": 0.0, "states_at_fermi_level_with_spin_orbit_per_eV_per_atom": 0.35, "dimensions_of_bonding": 3, "is_polar": false, "nearest_neighbours_Å": {"Mg–Pt": 2.64, "Ca–Pt": 3.08}, "neighbours": {"Ca": "9 Pt (3 at 3.08 and 6 at 3.22 Å), 4 Ca (1 at 3.11 and 3 at 3.42 Å) and 3 Mg at 3.30 Å", "Mg": "6 Pt at 2.64 Å and 6 Ca at 3.30 Å [icosahedron]", "Pt": "2 Mg at 2.64 Å, 4 Pt at 2.82 Å and 6 Ca (2 at 3.08 and 4 at 3.22 Å) [icosahedron]"}, "lowest_mixture_of_other_formulas": [{"formula": "Ca2MgPt2", "space_group": "Immm", "share_of_atoms": 0.556, "formation_energy_eV_per_atom": -0.936, "structure_is_from": "the Materials Project"}, {"formula": "CaPt2", "space_group": "Fd-3m", "share_of_atoms": 0.333, "formation_energy_eV_per_atom": -1.024, "structure_is_from": "the Materials Project"}, {"formula": "MgPt", "space_group": "P4/mmm", "share_of_atoms": 0.111, "formation_energy_eV_per_atom": -0.912, "structure_is_by_analogy": true}], "energy_above_that_mixture_meV_per_atom": -8}, "notes_on_the_results": {"notes": ["The relaxed crystal is itself among the listed phases, one from Alexandria.", "No lower state came from starting with parallel spins."]}, "run_times": {"relaxation_and_ground_state": ["The learned potential PET-MAD, first guess at the structure, which DFT may not use (6 atoms): 16 s on 4 vCPUs (AMD EPYC).", "Our DFT code, r²SCAN single point, 5 runs (6 atoms): from 4 s (7×7×7 k-mesh, light settings) to 11 s (784 k-points) on 4 vCPUs, summing to 37 s.", "Our DFT code, r²SCAN relaxation, 2 runs (6 atoms, 5 steps): 13 s (7×7×7 k-mesh) and 24 s (784 k-points) on 4 vCPUs (Intel Xeon).", "Our DFT code, r²SCAN single point with band energies (6 atoms, 500 k-points, bands at 247 k-points): 9 s on 4 vCPUs (AMD EPYC 9R45).", "Our DFT code, r²SCAN single point with density of states (6 atoms, 175 k-points, 1,400-point k-mesh for the density of states): 6 s on 4 vCPUs (AMD EPYC 9R45).", "Our DFT code, r²SCAN+SOC single point with density of states (6 atoms, 175 k-points, 1,400-point k-mesh for the density of states): 70 s on 4 vCPUs (Intel Xeon Platinum 8488C).", "Together these used 12 vCPU-minutes."]}}